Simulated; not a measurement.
{"material": "amorphous Hf₇₆Ta₁₇Zr₇ oxide", "family": "amorphous high-κ oxides", "design": {"base": "Hf", "second": "Zr", "second_percent": 7, "third": "Ta", "third_percent": 17, "fourth": null, "fourth_percent": 0, "nitrogen": 0}, "nominal_atomic_percent": {"Hf": 24.64, "O": 67.59, "Ta": 5.51, "Zr": 2.27}, "method": "One cell of this glass, which learned potentials quenched from the melt and DFT then relaxed. One cell's values scatter about the glass's. Springs kept the hot anions from pairing. So fast a quench leaves more disorder than a real glass has, and the composition may really crystallise or unmix. VASP then calculated the cells in r²SCAN+rVV10 at one k-point, without spin. A cell counts as relaxed if no force is over 0.15 eV/Å. A learned potential proposes how the ions follow a strain or a field, and directions in which it slides are pinned. That can leave one cell's modulus a fifth too high. The moduli are Voigt's averages, an upper bound. Neighbours are counted within 1.32 times the cation's usual distance to its three nearest anions, and their means are over the cations. The mean bond length averages each kind of bond's median. The formation energy is from the elements' crystals and molecules, whose runs had their own cutoff and k-meshes, with no correction. The electrons' responses are plain r²SCAN's. The spectrum is of independent electrons on a finer mesh, with the empty bands raised by HSE06's shift. Tauc's line is fitted where α is 30,000 to 200,000 per cm, and no gap is given where it ends well below the cells' lowest transitions. The index is at 633 nm, from ε∞ in a finite field, with that spectrum's dispersion.", "check_against_measurements": {"summary": "Against measurements on dense films and bulk glasses of oxides and oxynitrides, this method's mean error, and its root-mean-square error in a change, were: density 1% low and 5% (45 cases); Young's modulus 18% low and 21% (29 cases); index 1% high and 3% (34 cases); dielectric constant κ 3% low and 37% (76 cases); Tauc gap 13% low and 23% (31 cases, and 1 with no value). Over amorphous materials of all sorts, they were 1% high and 2% for 50 bond lengths, and 1% high and 13% for 53 coordination numbers. No formation energy or thermal conductivity was compared.", "properties": {"density": {"bar": "met", "least_change_taken_as_resolved": "12%"}, "Young's modulus": {"bar": "missed, with an error in a change of 21% (23% among films), against a bar of 11% and 64% for predicting no change", "least_change_taken_as_resolved": "26%"}, "refractive index": {"bar": "missed, with an error in a change of 4.1% among films, against a bar of 3.5% and 19% for predicting no change", "least_change_taken_as_resolved": "7%"}, "dielectric constant κ": {"bar": "missed, with an error in a change of 37% (45% among films), against a bar of 15% and 90% for predicting no change", "least_change_taken_as_resolved": "57%"}, "Tauc gap": {"bar": "missed, with an error in a change of 23%, against a bar of 9% and 39% for predicting no change", "least_change_taken_as_resolved": "26%"}, "mean bond length": {"bar": "missed, with an error in a change of 2.7% among films, against a bar of 2% and 22% for predicting no change", "least_change_taken_as_resolved": "4%"}, "mean coordination number": {"bar": "missed, with an error in a change of 13% (15% among films), against a bar of 10% and 69% for predicting no change", "least_change_taken_as_resolved": "17%"}}}, "atoms_in_the_cell": {"Hf": 25, "O": 69, "Ta": 6, "Zr": 2}, "density_g_per_cm3": 8.979, "youngs_modulus_gpa": 136.853, "mean_coordination": 6.333, "mean_bond_length_angstrom": 2.095, "formation_energy_ev_per_atom": -3.593, "static_dielectric_constant": 18.416, "refractive_index": 2.116, "tauc_gap_ev": 5.094, "bulk_modulus_gpa": 128.171, "shear_modulus_gpa": 51.758, "electronic_dielectric_constant": 4.334, "hse06_gap_between_levels_at_gamma_ev": 4.975, "failures": [], "structure_from_the_learned_potential": {"cubic_cell_side_angstrom": 10.848, "positions_angstrom": {"Hf": [[4.145, 7.651, 0.479], [2.181, 3.945, 5.83], [10.347, 3.847, 0.358], [6.543, 8.046, 3.496], [4.438, 5.51, 3.205], [4.506, 6.932, 6.422], [2.085, 2.438, 9.402], [8.803, 5.95, 4.208], [3.914, 0.288, 0.291], [1.96, 2.377, 2.434], [3.05, 9.225, 8.219], [3.334, 9.077, 3.395], [2.37, 5.524, 8.653], [10.33, 2.625, 7.589], [7.093, 7.601, 8.788], [3.845, 4.327, 0.345], [7.372, 5.992, 0.602], [1.705, 0.911, 5.767], [1.353, 6.958, 4.823], [4.764, 10.645, 5.774], [7.407, 4.495, 7.743], [7.698, 0.455, 8.007], [7.566, 9.824, 0.239], [7.448, 2.193, 0.64], [10.11, 6.194, 7.286]], "O": [[8.267, 2.554, 6.824], [5.271, 9.402, 4.302], [9.486, 4.404, 8.224], [10.168, 5.9, 0.53], [5.464, 2.789, 0.857], [5.471, 6.5, 4.698], [0.536, 6.436, 8.832], [8.425, 0.328, 1.431], [0.227, 10.44, 5.654], [2.814, 2.358, 0.468], [4.661, 7.542, 2.559], [3.679, 3.702, 2.386], [3.998, 1.263, 9.191], [0.815, 3.99, 1.929], [8.179, 4.094, 0.417], [10.657, 6.17, 3.5], [7.891, 1.129, 9.876], [3.723, 6.152, 10.013], [3.07, 10.717, 6.919], [5.865, 0.136, 0.429], [0.731, 5.447, 6.069], [3.432, 9.458, 1.44], [3.489, 5.187, 6.855], [8.207, 7.905, 4.67], [8.392, 7.77, 10.814], [7.463, 5.698, 9.432], [3.032, 10.707, 4.52], [3.901, 9.278, 9.954], [10.558, 7.785, 5.829], [1.389, 3.799, 7.896], [1.69, 4.433, 10.393], [9.084, 7.64, 8.273], [5.459, 5.438, 1.166], [8.169, 10.104, 6.349], [2.846, 7.357, 7.766], [7.021, 8.989, 1.942], [1.195, 1.215, 7.897], [9.836, 9.834, 10.357], [4.888, 8.91, 7.068], [1.731, 0.389, 10.334], [3.41, 2.465, 6.699], [5.587, 3.881, 3.893], [5.995, 7.648, 10.569], [3.065, 7.937, 5.179], [0.502, 1.065, 2.927], [7.184, 9.628, 8.988], [0.448, 2.61, 5.847], [2.664, 5.378, 4.287], [6.044, 3.539, 6.433], [10.802, 2.395, 9.793], [9.712, 0.671, 8.033], [3.021, 5.953, 1.553], [7.046, 2.079, 2.699], [2.421, 2.485, 4.368], [1.162, 7.748, 0.386], [8.211, 4.041, 4.223], [5.602, 1.399, 4.612], [8.486, 5.63, 6.212], [8.677, 1.461, 4.539], [9.514, 2.467, 1.597], [5.834, 0.891, 7.238], [9.486, 9.955, 3.519], [7.583, 6.325, 2.652], [6.375, 3.191, 8.936], [3.773, 1.062, 2.314], [3.767, 3.748, 9.132], [6.172, 6.397, 7.451], [0.943, 9.257, 8.602], [1.647, 7.911, 3.052]], "Ta": [[9.523, 9.403, 5.303], [0.22, 10.816, 9.304], [5.148, 2.33, 2.802], [7.193, 2.714, 4.986], [4.883, 2.498, 7.96], [9.453, 0.982, 2.898]], "Zr": [[10.365, 7.726, 10.113], [1.022, 6.295, 1.74]]}}, "structure_relaxed_by_dft": {"cubic_cell_side_angstrom": 10.812, "positions_angstrom": {"Hf": [[4.101, 7.632, 0.479], [2.176, 3.935, 5.791], [10.306, 3.842, 0.319], [6.524, 8.021, 3.484], [4.433, 5.49, 3.179], [4.494, 6.896, 6.399], [2.093, 2.414, 9.343], [8.777, 5.926, 4.2], [3.91, 0.308, 0.272], [1.947, 2.37, 2.412], [3.009, 9.181, 8.201], [3.338, 9.06, 3.377], [2.356, 5.499, 8.616], [10.303, 2.62, 7.558], [7.044, 7.593, 8.76], [3.837, 4.308, 0.34], [7.351, 5.976, 0.603], [1.708, 0.911, 5.74], [1.357, 6.954, 4.816], [4.751, 10.593, 5.782], [7.387, 4.493, 7.734], [7.663, 0.476, 7.983], [7.558, 9.788, 0.227], [7.406, 2.171, 0.633], [10.08, 6.189, 7.269]], "O": [[8.232, 2.554, 6.799], [5.272, 9.377, 4.298], [9.466, 4.389, 8.236], [10.122, 5.898, 0.525], [5.421, 2.777, 0.86], [5.459, 6.48, 4.673], [0.533, 6.415, 8.81], [8.366, 0.329, 1.45], [0.22, 10.401, 5.649], [2.794, 2.352, 0.456], [4.646, 7.525, 2.543], [3.65, 3.693, 2.378], [3.985, 1.258, 9.145], [0.803, 3.985, 1.905], [8.146, 4.08, 0.423], [10.626, 6.156, 3.5], [7.929, 1.121, 9.851], [3.714, 6.122, 9.971], [3.047, 10.65, 6.899], [5.871, 0.184, 0.408], [0.752, 5.444, 6.072], [3.43, 9.445, 1.428], [3.506, 5.144, 6.83], [8.181, 7.872, 4.674], [8.35, 7.753, 10.754], [7.429, 5.68, 9.4], [3.037, 10.684, 4.508], [3.891, 9.247, 9.919], [10.523, 7.761, 5.824], [1.384, 3.776, 7.86], [1.669, 4.411, 10.345], [9.046, 7.622, 8.248], [5.448, 5.403, 1.179], [8.107, 10.084, 6.333], [2.809, 7.317, 7.712], [6.976, 8.961, 1.918], [1.189, 1.201, 7.855], [9.798, 9.813, 10.366], [4.881, 8.859, 7.08], [1.757, 0.374, 10.279], [3.362, 2.421, 6.672], [5.55, 3.856, 3.904], [5.956, 7.611, 10.532], [3.071, 7.929, 5.165], [0.51, 1.054, 2.937], [7.157, 9.611, 8.958], [0.44, 2.606, 5.806], [2.651, 5.371, 4.266], [6.004, 3.525, 6.433], [10.773, 2.345, 9.754], [9.678, 0.664, 7.981], [3.023, 5.933, 1.541], [7.032, 2.093, 2.7], [2.428, 2.49, 4.338], [1.205, 7.707, 0.368], [8.183, 4.025, 4.193], [5.593, 1.384, 4.605], [8.464, 5.586, 6.204], [8.64, 1.434, 4.542], [9.502, 2.445, 1.558], [5.798, 0.887, 7.224], [9.459, 9.912, 3.498], [7.565, 6.312, 2.647], [6.378, 3.151, 8.926], [3.741, 1.054, 2.301], [3.764, 3.742, 9.092], [6.158, 6.356, 7.419], [0.909, 9.218, 8.597], [1.663, 7.882, 3.035]], "Ta": [[9.474, 9.377, 5.292], [0.197, 10.807, 9.289], [5.117, 2.315, 2.804], [7.172, 2.694, 4.967], [4.871, 2.524, 7.911], [9.418, 0.982, 2.886]], "Zr": [[10.346, 7.722, 10.079], [1.026, 6.257, 1.738]]}}, "run_times": ["melt and quench on the learned potential PET-MAD-S 1.6 (with VASP's single points, to correct its pressure), 6 runs (98 to 102 atoms): 3,714 to 7,162 s each on 4 vCPUs (AMD EPYC, Intel Xeon).", "r²SCAN+rVV10 relaxation in VASP, 6 runs (98 to 102 atoms): 309 to 627 s each on 16 vCPUs (AMD EPYC, Intel Xeon).", "r²SCAN response to a field in VASP, 4 runs (98 to 102 atoms): 1,405 to 1,991 s each on 16 vCPUs (AMD EPYC).", "r²SCAN+rVV10 force constants in VASP, 4 runs (98 to 102 atoms): 580 to 1,027 s each on 16 vCPUs (AMD EPYC).", "r²SCAN+rVV10 elastic constants in VASP, with no result, 2 runs: 1,242 to 1,286 s each on 16 vCPUs (AMD EPYC).", "HSE06 levels in VASP, 4 runs (98 to 102 atoms): 283 to 346 s each on 16 vCPUs (AMD EPYC, Intel Xeon).", "r²SCAN optical spectrum in VASP, 4 runs (98 to 102 atoms): 587 to 921 s each on 16 vCPUs (AMD EPYC).", "r²SCAN+rVV10 elastic constants in VASP, 4 runs (98 to 102 atoms): 834 to 1,784 s each on 16 vCPUs (AMD EPYC)."]}